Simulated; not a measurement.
{"formula": "NbCr4Al", "space_group": "F-43m", "property": "orbital make-up of the electronic states", "method": {"name": "r²SCAN, with Löwdin's projections of the states", "program": "our DFT code", "known_error": "In our tests on 61 crystals, our DFT code and VASP agreed within 0.05 eV on a centre and 1 point on a share nine times in ten, but another choice of orbitals often changes a share by 10 to 60% of itself, and typically moves a centre by 0.1 eV, or by 0.3 for an early metal's d and 0.7 for a metal's p."}, "notes": ["Our DFT code projects the states on free atoms' orbitals, made orthogonal by Löwdin's method, and our own script averages over energy, so counts and shares are approximate.", "A shell's centre is the mean energy of the middle 80% of its filled states, over all its element's atoms, and its marks are the means around their 10% and 90% points. Its count includes its share of the bonds, so a formally empty shell has one too.", "Energies are from the Fermi level, and states are counted down to −17 eV. A shell may have gaps between its marks, so its centre is a mean and needn't be a level. Weight in a distant band can pull a mark far out, and the centre too.", "Densities of states are of both spins, and are converged to about 5%, except beside narrow peaks and in dips. Those at the Fermi level are averaged over about 0.1 eV, so beside a steep edge they take in its tail.", "The rest of the states lies in shells that aren't named, such as most elements' outer s, or in no orbital, as between the atoms. Most metals' empty p shells aren't projected on, so their neighbours' counts and shares take in part of that weight.", "The remaining notes are on the crystal's structure and ground state.", "r²SCAN puts the magnetic metals Cr, Fe and Co too low in energy beside many of their compounds, so one that has been made can seem unstable, most of all where that element is among its competing phases."], "structure": {"cell": {"a": 6.805}, "sites": [["Nb", "4a", 0, 0, 0], ["Cr", "16e", 0.624, 0.624, 0.624], ["Al", "4c", 0.25, 0.25, 0.25]], "relaxed_in": "r²SCAN", "starting_structure": "a calculated one from the Alexandria database"}, "values": {"filled_shells": {"Nb 4d": {"electrons_per_atom": 4.3, "centre_eV": -2.07, "lower_mark_eV": -4.4, "upper_mark_eV": -0.6}, "Cr 3d": {"electrons_per_atom": 5.2, "centre_eV": -1.96, "lower_mark_eV": -3.8, "upper_mark_eV": -0.6}, "Al 3p": {"electrons_per_atom": 2.3, "centre_eV": -3.23, "lower_mark_eV": -5.1, "upper_mark_eV": -1.2}}, "states_at_the_fermi_level_per_eV_per_atom": 0.42, "mean_states_per_eV_per_atom_in_ranges_from_the_fermi_level": {"−1.5 to 0 eV": 1.14, "−0.3 to 0 eV": 0.43, "0 to 0.3 eV": 0.48, "0 to 1.5 eV": 0.9}, "shares_at_the_fermi_level_percent": {"Cr 3d": 84, "Nb 4d": 5, "Al 3p": 2, "the rest": 8}, "states_at_the_fermi_level_per_eV_per_atom_of_its_element": {"Nb 4d": 0.14, "Cr 3d": 0.53, "Al 3p": 0.048}}, "ground_state": {"method": "r²SCAN", "program": "our DFT code", "energy_above_hull_meV_per_atom": 220, "magnetic_order": "none"}, "notes_on_the_results": {"notes": ["Within 1.5 eV of the Fermi level the density of states, per eV and atom and averaged over about 0.1 eV, is highest (1.93) at −0.60 eV. It stays above half of that from −0.83 to −0.43 eV. Within 1.5 eV of the Fermi level it is lowest (0.37) at −0.10 eV."]}, "run_times": {"this_property": ["Our DFT code, r²SCAN single point with density of states (6 atoms, 9×9×9 k-mesh, 17×17×17 k-mesh for the density of states): 25 s on 4 vCPUs (AMD EPYC)."]}}